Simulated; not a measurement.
{"title": "The resistivity that Al2Ca's own point defects add", "method": "Plane-wave PAW DFT, at 570 eV with a Fermi–Dirac smearing of 0.1 eV. In a small cell of 96 sites, r²SCAN relaxed each defect from one or more shaken starts with no symmetry, and the lowest end was searched for lower electronic and magnetic states in each functional but LAK, which is run without spin, and only where r²SCAN finds no moment. A moment that gains under 0.01 eV is dropped. That form, and up to two within 0.2 eV of it, were then relaxed with their symmetry held in a large cell of 192 sites at the crystal's own lattice, which chose between them. The resistivity is that of a lone defect in the infinite metal, to all orders in the large cell's self-consistent potential (on 3×3×3 k-points), and is averaged over its equivalent sites and orientations. One at.% is one defect for each 100 of the crystal's atoms. For each self-interstitial (Al and Ca), one further start was the lowest form of our separate search, in which a learned potential proposed forms and DFT relaxed them. Its end was ranked in the large cell too, and is taken if it's lower by about 0.02 eV or more. PBEsol, RPBE and LAK take the same structure, scaled to their own volume of the crystal. It's the cold, dilute limit, with no phonons, clusters or Kondo effect, and with no spin–orbit coupling unless that is named.", "our tests": "In our r²SCAN tests on about ten symmetric defects in six good metals, a denser mesh or a smearing of 0.04 eV changed the resistivity by at most 2%, and a cell of half the size by at most 4% (or 5% for one very weak scatterer). On 28 impurities' places, about twice as many fresh starts of the same kinds found nothing lower by more than about 0.01 eV, but other kinds of start often did. The functionals' spread is no bound on the error.", "lab check": "This method passed its lab check on elemental metals. The main method differed from the measured residual resistivities of 67 solutes and vacancies, in 12 elemental metals, by 30% on average, where our limit for passing is 35%. The 6 vacancies were off by a factor of 1.6 on average (5 too high), and the 12 solutes in cobalt by a factor of 1.6 on average (11 too low). The worst was a magnetic solute, too low by a factor of 4.9 in r²SCAN, but within a quarter in three other functionals. The main method differed from 6 less certain values, among them Ru's only two, by a factor of 2.3 on average. We found no measurement for Rh, Ir or a compound.", "host": {"formula": "Al2Ca", "structure": "C15", "space group": "Fd-3m (227)", "a, b and c in r²SCAN, Å": [7.984, 7.984, 7.984]}, "defects": [{"defect": "Ca as an extra atom that has pushed Al off its site", "the added resistivity in the dilute limit, in µΩ·cm per at.%, as a mean over directions": {"r²SCAN": 25.8, "PBEsol": 24.9, "RPBE": 23.6, "LAK": 26.3}, "the methods' range, as % of their mean": 11, "that resistivity from the small cell, in r²SCAN": {"relaxed": 26.0}, "the relaxed defect, in r²SCAN": {"nearest atoms' distances from it, Å (and those of their sites in the perfect crystal)": ["2 Al at 2.99 (2.77)", "2 Al at 3.02 (2.89)", "1 Al at 3.05 (2.71)", "1 Al at 3.05 (2.95)", "1 Al at 3.14 (0.21)", "2 Ca at 3.27 (3.21)", "2 Ca at 3.49 (3.42)", "1 Ca at 3.55 (3.11)", "1 Ca at 3.56 (3.52)"], "largest move of a host atom, Å": 3.33, "swelling of the crystal at a fixed number of sites, Å³, from the stress": 52.2}, "search": {"starts": 5, "of which ended in this form": 1, "next lowest ends, in r²SCAN": [{"eV higher, in the large cell": 0.75, "nearest atoms": {"Ca": 2, "Al": 4}, "shortest distance, Å": 2.5}, {"eV higher, in the large cell": 0.75, "nearest atoms": {"Ca": 2, "Al": 7}, "shortest distance, Å": 2.68}]}, "doubts": ["Some of these results are doubtful; see the notes after them."], "notes_on_the_results": {"doubts": ["A host atom has moved 3.33 Å from its site, so the method is less reliable for it."]}}, {"defect": "Al begun between the sites, with a host atom displaced", "the added resistivity in the dilute limit, in µΩ·cm per at.%, as a mean over directions": {"r²SCAN": 12.8, "PBEsol": 12.5, "RPBE": 11.9, "LAK": 13.1}, "the methods' range, as % of their mean": 10, "that resistivity from the small cell, in r²SCAN": {"relaxed": 12.8}, "the relaxed defect, in r²SCAN": {"nearest atoms' distances from it, Å (and those of their sites in the perfect crystal)": ["3 Al at 2.48 (2.11)", "1 Ca at 2.61 (1.54)"], "largest move of a host atom, Å": 1.07, "swelling of the crystal at a fixed number of sites, Å³, from the stress": 29.9}, "search": {"starts": 5, "of which ended in this form": 5}, "doubts": ["Some of these results are doubtful; see the notes after them."], "notes_on_the_results": {"doubts": ["A host atom has moved 1.07 Å from its site, so the name says only how the defect began, and the method is less reliable for it."]}}, {"defect": "a vacancy on the Ca site", "the added resistivity in the dilute limit, in µΩ·cm per at.%, as a mean over directions": {"r²SCAN": 4.99, "PBEsol": 5.05, "RPBE": 4.55, "LAK": 5.07}, "the methods' range, as % of their mean": 11, "that resistivity from the small cell, in r²SCAN": {"relaxed": 5.14, "with the host's atoms left on their sites": 4.95}, "the relaxed defect, in r²SCAN": {"nearest atoms' distances from the empty site, Å (and those of their sites in the perfect crystal)": ["4 Ca at 3.28 (3.46)", "12 Al at 3.33 (3.31)"], "largest move of a host atom, Å": 0.17, "swelling of the crystal at a fixed number of sites, Å³, from the stress": -6.5}, "search": {"starts": 1}}, {"defect": "a vacancy on the Al site", "the added resistivity in the dilute limit, in µΩ·cm per at.%, as a mean over directions": {"r²SCAN": 16.8, "PBEsol": 15.8, "RPBE": 15.3, "LAK": 17.2}, "the methods' range, as % of their mean": 12, "that resistivity from the small cell, in r²SCAN": {"relaxed": 16.7, "with the host's atoms left on their sites": 16.0}, "the relaxed defect, in r²SCAN": {"nearest atoms' distances from the empty site, Å (and those of their sites in the perfect crystal)": ["6 Al at 2.86 (2.82)", "6 Ca at 3.32 (3.31)"], "largest move of a host atom, Å": 0.06, "swelling of the crystal at a fixed number of sites, Å³, from the stress": -0.7}, "search": {"starts": 1}}, {"defect": "Ca on the Al site", "the added resistivity in the dilute limit, in µΩ·cm per at.%, as a mean over directions": {"r²SCAN": 17.4, "PBEsol": 16.6, "RPBE": 15.6, "LAK": 17.7}, "the methods' range, as % of their mean": 12, "that resistivity from the small cell, in r²SCAN": {"relaxed": 17.4, "with the host's atoms left on their sites": 16.6}, "the relaxed defect, in r²SCAN": {"nearest atoms' distances from it, Å (and those of their sites in the perfect crystal)": ["6 Al at 2.95 (2.82)", "6 Ca at 3.42 (3.31)"], "largest move of a host atom, Å": 0.13, "swelling of the crystal at a fixed number of sites, Å³, from the stress": 24.0, "Bader charge, e": 1.06, "host atoms' median Bader charges, e": {"Ca": 1.27, "Al": -0.64}}, "search": {"starts": 1}}, {"defect": "Al on the Ca site", "the added resistivity in the dilute limit, in µΩ·cm per at.%, as a mean over directions": {"r²SCAN": 5.82, "PBEsol": 6.06, "RPBE": 5.96, "LAK": 5.72}, "the methods' range, as % of their mean": 6, "that resistivity from the small cell, in r²SCAN": {"relaxed": 6.21, "with the host's atoms left on their sites": 5.79}, "the relaxed defect, in r²SCAN": {"nearest atoms' distances from it, Å (and those of their sites in the perfect crystal)": ["12 Al at 3.28 (3.31)", "4 Ca at 3.36 (3.46)"], "largest move of a host atom, Å": 0.1, "swelling of the crystal at a fixed number of sites, Å³, from the stress": -11.9, "Bader charge, e": 0.03, "host atoms' median Bader charges, e": {"Ca": 1.27, "Al": -0.64}}, "search": {"starts": 1}}], "off its composition": {"about": "The host's chemical potentials are those of dilute vacancies and antisites (and of any self-interstitials that were calculated) at a low temperature. An excess is held by the commonest of them, as long as that has under 2% of its sites at 400 °C. Near that limit, or near a switch, several defects share it. In our tests the given value was then up to 45% off at that limit, and up to severalfold or more at a switch. No second phase is allowed for, so a real compound may not get that far off its composition.", "energies of formation at the exact composition, eV": {"Ca as an extra atom that has pushed Al off its site": {"r²SCAN": 4.51, "PBEsol": 4.08, "RPBE": 3.98}, "Al begun between the sites, with a host atom displaced": {"r²SCAN": 3.13, "PBEsol": 2.99, "RPBE": 2.84}, "a vacancy on the Ca site": {"r²SCAN": 1.45, "PBEsol": 1.67, "RPBE": 1.34}, "a vacancy on the Al site": {"r²SCAN": 1.36, "PBEsol": 1.32, "RPBE": 1.2}, "Ca on the Al site": {"r²SCAN": 2.06, "PBEsol": 1.7, "RPBE": 1.73}, "Al on the Ca site": {"r²SCAN": 1.36, "PBEsol": 1.32, "RPBE": 1.2}}, "an excess of Al": {"is held by": {"r²SCAN": "Al on the Ca site", "PBEsol": "Al on the Ca site", "RPBE": "Al on the Ca site"}, "added resistivity in the dilute limit, µΩ·cm for each at.% more Al": {"r²SCAN": 5.82, "PBEsol": 6.06, "RPBE": 5.96}}, "the switch for Ca": "As the excess grows another defect takes it over, unless a second phase forms first. In equilibrium at 400 °C, with no vibrations, the fraction of their sites that each has at that switch is about 3e-08 in r²SCAN, 4e-09 in PBEsol and 9e-08 in RPBE.", "an excess of Ca, below the switch": {"is held by": {"r²SCAN": "a vacancy on the Al site", "PBEsol": "a vacancy on the Al site", "RPBE": "a vacancy on the Al site"}, "added resistivity in the dilute limit, µΩ·cm for each at.% more Ca": {"r²SCAN": 50.4, "PBEsol": 47.4, "RPBE": 45.9}}, "an excess of Ca, above the switch": {"is held by": {"r²SCAN": "Ca on the Al site", "PBEsol": "Ca on the Al site", "RPBE": "Ca on the Al site"}, "added resistivity in the dilute limit, µΩ·cm for each at.% more Ca": {"r²SCAN": 17.4, "PBEsol": 16.6, "RPBE": 15.6}}}, "series": ["The resistivity of compounds for wiring that are off their composition", "The resistivity of self-interstitials in conductors for wiring", "The resistivity of vacancies in conductors for wiring", "The resistivity of antisites in conductors for wiring"], "structures, in r²SCAN": {"crystal": {"primitive vectors, Å": [[0.0, 3.9919, 3.9919], [3.9919, 0.0, 3.9919], [3.9919, 3.9919, 0.0]], "atoms, Å": ["Ca 0 0 0", "Ca 1.9959 1.9959 1.9959", "Al 4.9898 4.9898 4.9898", "Al 4.9898 2.9939 2.9939", "Al 2.9939 4.9898 2.9939", "Al 2.9939 2.9939 4.9898"], "supercell, in primitive vectors": [[-2, 2, -2], [2, -2, -2], [-2, -2, 2]]}, "Ca as an extra atom that has pushed Al off its site": {"place in the crystal, Å": [2.909, 3.164, -2.909], "nearest atoms, from there": ["Ca 0 0 0", "Al 2.283 1.928 -0.162", "Al 0.162 1.928 -2.283", "Al -2 -2.263 -0.069", "Al 0.069 -2.263 2", "Al 2.155 -0.141 -2.155", "Al -2.12 -0.568 2.12", "Al -1.777 1.877 1.777", "Ca -2.968 0.902 -1.037", "Ca 1.037 0.902 2.968", "Ca -0.937 -1.18 -3.151", "Ca 3.151 -1.18 0.937", "Ca -0.322 3.52 0.322", "Ca 1.099 -3.207 -1.099", "Al -1.957 3.895 -2.208", "Al 2.208 3.895 1.957", "Al -1.942 1.841 -4.105", "Al 4.105 1.841 1.942", "Al -3.929 -2.172 -2.097", "Al 2.097 -2.172 3.929", "Al -2.083 1.706 4.248", "Al -4.248 1.706 2.083", "Al -1.924 -4.175 -2.109", "Al 2.109 -4.175 1.924", "Al 2.094 -2.183 -4.095", "Al 4.095 -2.183 -2.094"]}, "Al begun between the sites, with a host atom displaced": {"place in the crystal, Å": [0.889, 0.889, -0.889], "nearest atoms, from there": ["Al 0 0 0", "Al 0.265 0.265 -2.455", "Al 2.455 0.265 -0.265", "Al 0.265 2.455 -0.265", "Ca -1.506 -1.506 1.506", "Ca 1.064 -2.794 -1.064", "Ca -2.794 1.064 -1.064", "Ca 1.064 1.064 2.794", "Al -1.84 -1.84 -1.947", "Al 1.947 -1.84 1.84", "Al -1.84 1.947 1.84", "Al 2.207 2.207 -2.207", "Al 0.128 -4.006 1.944", "Al -1.944 -4.006 -0.128", "Al -4.006 0.128 1.944", "Al -4.006 -1.944 -0.128", "Al 0.128 -1.944 4.006", "Al -1.944 0.128 4.006", "Al 0.116 -1.884 -4.1", "Al -1.884 0.116 -4.1", "Al 4.1 0.116 1.884", "Al 4.1 -1.884 -0.116", "Al 0.116 4.1 1.884", "Al -1.884 4.1 -0.116", "Ca -0.872 3.155 -3.155", "Ca 3.155 3.155 0.872", "Ca 3.155 -0.872 -3.155"]}, "a vacancy on the Ca site": {"place in the crystal, Å": [0.0, 0.0, 0.0], "nearest atoms, from there": ["Ca 1.896 -1.896 -1.896", "Ca -1.896 1.896 -1.896", "Ca -1.896 -1.896 1.896", "Ca 1.896 1.896 1.896", "Al 1.017 1.017 -3.007", "Al -1.017 -1.017 -3.007", "Al 1.017 -3.007 1.017", "Al -1.017 -3.007 -1.017", "Al 3.007 1.017 -1.017", "Al 3.007 -1.017 1.017", "Al -3.007 1.017 1.017", "Al -3.007 -1.017 -1.017", "Al 1.017 3.007 -1.017", "Al -1.017 3.007 1.017", "Al 1.017 -1.017 3.007", "Al -1.017 1.017 3.007"]}, "a vacancy on the Al site": {"place in the crystal, Å": [4.99, 4.99, 4.99], "nearest atoms, from there": ["Al 0.048 2.019 2.019", "Al 2.019 0.048 2.019", "Al 2.019 2.019 0.048", "Al -0.048 -2.019 -2.019", "Al -2.019 -0.048 -2.019", "Al -2.019 -2.019 -0.048", "Ca -3.005 0.998 0.998", "Ca 3.005 -0.998 -0.998", "Ca -0.998 3.005 -0.998", "Ca -0.998 -0.998 3.005", "Ca 0.998 -3.005 0.998", "Ca 0.998 0.998 -3.005", "Al -1.999 3.985 1.992", "Al -1.999 1.992 3.985", "Al -1.992 -3.985 1.999", "Al -1.992 1.999 -3.985", "Al -3.985 -1.992 1.999", "Al -3.985 1.999 -1.992", "Al 3.985 -1.999 1.992", "Al 1.992 -1.999 3.985", "Al 3.985 1.992 -1.999", "Al 1.992 3.985 -1.999", "Al 1.999 -1.992 -3.985", "Al 1.999 -3.985 -1.992"]}, "Ca on the Al site": {"place in the crystal, Å": [4.99, 4.99, 4.99], "nearest atoms, from there": ["Ca 0 0 0", "Al 0.008 2.089 2.089", "Al 2.089 0.008 2.089", "Al 2.089 2.089 0.008", "Al -0.008 -2.089 -2.089", "Al -2.089 -0.008 -2.089", "Al -2.089 -2.089 -0.008", "Ca -3.09 1.031 1.031", "Ca 3.09 -1.031 -1.031", "Ca -1.031 3.09 -1.031", "Ca -1.031 -1.031 3.09", "Ca 1.031 -3.09 1.031", "Ca 1.031 1.031 -3.09", "Al -2.033 4.016 2.007", "Al -2.033 2.007 4.016", "Al -2.007 -4.016 2.033", "Al -2.007 2.033 -4.016", "Al -4.016 -2.007 2.033", "Al -4.016 2.033 -2.007", "Al 4.016 -2.033 2.007", "Al 2.007 -2.033 4.016", "Al 4.016 2.007 -2.033", "Al 2.007 4.016 -2.033", "Al 2.033 -2.007 -4.016", "Al 2.033 -4.016 -2.007"]}, "Al on the Ca site": {"place in the crystal, Å": [0.0, 0.0, 0.0], "nearest atoms, from there": ["Al 0 0 0", "Al 0.992 0.992 -2.968", "Al -0.992 -0.992 -2.968", "Al 0.992 -2.968 0.992", "Al -0.992 -2.968 -0.992", "Al 2.968 0.992 -0.992", "Al 2.968 -0.992 0.992", "Al -2.968 0.992 0.992", "Al -2.968 -0.992 -0.992", "Al 0.992 2.968 -0.992", "Al -0.992 2.968 0.992", "Al 0.992 -0.992 2.968", "Al -0.992 0.992 2.968", "Ca 1.941 -1.941 -1.941", "Ca -1.941 1.941 -1.941", "Ca -1.941 -1.941 1.941", "Ca 1.941 1.941 1.941"]}}, "run_times": ["r²SCAN relaxation of the perfect crystal (6 atoms): 15 s on 8 vCPUs (AMD EPYC).", "r²SCAN relaxations from several starts, without symmetry, in the DFT code, 8 runs (95 to 97 atoms): 315 to 2,133 s each on 16 vCPUs (AMD EPYC, Intel Xeon).", "r²SCAN relaxation, 8 runs (191 to 193 atoms): 102 to 572 s each on 16 vCPUs (AMD EPYC, Intel Xeon).", "r²SCAN search for lower electronic states in the DFT code, 6 runs (95 to 97 atoms): 218 to 1,091 s each on 16 vCPUs (AMD EPYC, Intel Xeon).", "PBEsol stresses of the perfect crystal, for its volume, in the DFT code (6 atoms): 22 s on 8 vCPUs (Intel Xeon).", "PBEsol search for lower electronic states in the DFT code, 6 runs (95 to 97 atoms): 111 to 297 s each on 16 vCPUs (AMD EPYC, Intel Xeon).", "RPBE stresses of the perfect crystal, for its volume, in the DFT code (6 atoms): 20 s on 8 vCPUs (Intel Xeon).", "RPBE search for lower electronic states in the DFT code, 6 runs (95 to 97 atoms): 154 to 260 s each on 16 vCPUs (AMD EPYC).", "r²SCAN residual resistivity in the DFT code, 16 runs (95 to 193 atoms): 64 to 518 s each on 16 vCPUs (AMD EPYC, Intel Xeon).", "PBEsol residual resistivity in the DFT code, 6 runs (191 to 193 atoms): 197 to 1,594 s each on 16 vCPUs (AMD EPYC, Intel Xeon).", "RPBE residual resistivity in the DFT code, 6 runs (191 to 193 atoms): 203 to 446 s each on 16 vCPUs (AMD EPYC, Intel Xeon).", "LAK stresses of the perfect crystal, for its volume, in the DFT code (6 atoms): 15 s on 8 vCPUs (Intel Xeon).", "LAK residual resistivity in the DFT code, 6 runs (191 to 193 atoms): 256 to 686 s each on 16 vCPUs (AMD EPYC, Intel Xeon).", "r²SCAN single point on the perfect supercell in the DFT code, 2 runs (96 to 192 atoms): 16 to 31 s each on 16 vCPUs (AMD EPYC).", "PBEsol single point on the perfect supercell in the DFT code (192 atoms): 23 s on 16 vCPUs (AMD EPYC).", "RPBE single point on the perfect supercell in the DFT code (192 atoms): 28 s on 16 vCPUs (AMD EPYC).", "r²SCAN stresses of the perfect crystal, for its volume, in the DFT code (6 atoms): 16 s on 8 vCPUs (Intel Xeon)."]}